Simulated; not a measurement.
{"formula": "Ba2In2O5", "space_group": "Ima2", "property": "point defect", "of": {"defect": "In on Ba's site"}, "method": {"name": "HSE06 supercell at one k-point, with the atoms held where r²SCAN left them after a search in PBEsol, and corrected for its size", "program": "VASP 6.6.1, with our DFT code for the band gap and the permittivities, and pydefect 0.10.1 for the correction", "known_error": "This sort of defect wasn't checked systematically, but donors' levels deeper than 0.1 eV were 0.3 eV from measured ones on average, and anion vacancies' 0.5 eV."}, "notes": ["Charges from +1 to −1 were calculated, in a supercell of 90 atoms whose images lie 12.6 Å apart. There, at one mean-value k-point, away from Γ, VASP relaxed nine defect structures with PBEsol, and then, with r²SCAN, the best at each charge that the defect held. A relaxation stops, often at its first step in the second functional, once it is predicted to gain under 4 meV more in the first or 8 meV in the second, and that gain is counted. One that runs out of steps may have up to 50 meV left. The size correction (after Kumagai and Oba) uses a static permittivity of 13.0 to 16.7 by axis.", "A shallow level's depth isn't the hybrid's own, since the model takes its mass and permittivity from the study in r²SCAN.", "The remaining notes are on the crystal's structure and ground state.", "The gap of an oxide of Zn, Cd, In or tetravalent Sn in r²SCAN is often half the real one."], "caution": "Some of these results are doubtful; see the notes after them.", "structure": {"cell": {"a": 16.709, "b": 6.135, "c": 5.983}, "sites": [["Ba", "8c", 0.1089, 0.0153, 0], ["In", "4a", 0, 0, 0.4952], ["In", "4b", 0.25, 0.5633, 0.0263], ["O", "4b", 0.25, 0.6332, 0.3687], ["O", "8c", 0.0081, 0.7459, 0.2488], ["O", "8c", 0.1371, 0.0537, 0.4742]], "relaxed_in": "r²SCAN", "starting_structure": "a calculated one from the Materials Project"}, "values": {"host_band_gap_eV": 2.19, "stable_charges": [1, 0], "transition_levels": [{"charges": "+1/0", "above_valence_band_eV": 2.17, "below_conduction_band_eV": 0.02, "kind": "shallow donor"}]}, "ground_state": {"method": "r²SCAN", "program": "our DFT code", "energy_above_hull_meV_per_atom": 1, "magnetic_order": "none"}, "notes_on_the_results": {"notes": ["VASP then ran HSE06 on three of the defect's structures and on the perfect cell, with the atoms held. Those are the states that were stable in r²SCAN or might become so, and the hybrid hasn't tested any other charge. The valence-band top is the perfect cell's highest level, moved by r²SCAN's step from its k-point to the true top, and the gap of 2.2 eV is HSE06's by our DFT code.", "As the Fermi level rises through the gap, the defect's charge goes from +1 to 0. (+1/0) is shallow: no deeper state of its electron was found, and a hydrogen-like model with a calculated band mass of 0.28 free-electron masses binds it by roughly 0.019 eV. No negative state was found to be stable in the gap (though the crossing (+1/−1) lies only 0.14 eV inside the conduction band).", "Counting from the valence-band top, the study from r²SCAN's energies, in the same gap, has (+1/0) shallow, about 0.019 eV from the conduction-band bottom by a hydrogen-like model.", "At a charge of +1, it has 7 O at 2.32 to 2.47 Å, where Ba had 8 O at 2.65 to 3.19 Å (of which 1 O is now 3.60 Å away), and lies 0.3 Å off the site.", "In HSE06 some of the charge is in a band at a charge of 0, so that state is left out.", "At a charge of −1 the extra electrons spread widely from each of the search's usual starting structures that settled in PBEsol, whose conduction band lies too low. So four distorted starting structures were relaxed again at a k-point where that band lies 0.65 eV higher. The lowest structure that kept those electrons localised was relaxed in r²SCAN at the usual k-point, and kept them there too.", "These further numbers aren't settled. A state at a charge of 0 isn't counted, since some of the charge is in a band. If it is counted, then by HSE06's own states, at +1, 0 and −1, (+1/0) lies 0.27 eV inside the conduction band. The energy of so spread an electron depends on the cell. At its one k-point, the perfect crystal's lowest empty level lies 0.56 eV above the conduction-band bottom, and the electron gains up to 0.09 eV by exchange with itself.", "Places off the site weren't searched at a charge of +1, and so small an ion may lie lower at one. Only the nearest neighbours are listed, so longer bonds may be left out.", "The remaining notes are on the crystal's structure and ground state.", "Learned potentials relaxed some other structures of this formula and put them higher, and DFT didn't calculate them, so one may still be lower."]}, "run_times": {"this_property": ["Our DFT code, r²SCAN single point (18 atoms, 32 k-points): 19 s on 4 vCPUs (Intel Xeon Platinum 8375C).", "Our DFT code, HSE06 single point (18 atoms, 64 k-points): 1.8 min on 16 vCPUs (AMD EPYC).", "Our DFT code, r²SCAN single point with band energies (18 atoms, 64 k-points, bands at 4 k-points): 21 s on 4 vCPUs (AMD EPYC).", "Our DFT code, r²SCAN DFPT Γ-point phonons, permittivity and Born charges with their ground state (18 atoms, 72 k-points, further k-points of its own for the field's response): 2.1 min on 16 vCPUs (Intel Xeon).", "pydefect, finite-size charge corrections, 14 runs: 2 to 3 s each on 4 vCPUs, summing to 30 s.", "Its runs, timed or not, include those on the perfect crystal, and the semilocal search for the defect's structures."]}}